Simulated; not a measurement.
{"formula": "Ca3RhGa3", "space_group": "C2/m", "property": "optical response and colour of a metal", "method": {"name": "r²SCAN", "program": "dft", "known_error": "In our tests on 21 metals, its reflectance near 633 nm missed the measured one by 4 percentage points in the median, but by 19 to 28 in copper, TiN and AuAl₂, and in an earlier test by 38 in VN."}, "notes": ["The spectrum is that of independent particles, without local fields or spin–orbit coupling. The free electrons' damping isn't calculated, but taken as 0.1 eV. The transitions between bands are smeared by 0.1 eV, and their lifetimes, which would smooth peaks and dips, are left out.", "A reflectance is a flat surface's at normal incidence, and the colour is that of its mirror reflection in daylight. They and ε are means over polarisations. The film is free-standing and has that mean ε, and the sunlight is AM1.5G. The sphere is far smaller than the wavelength, and a value for a range is a mean over photon energy.", "The lowest plasmon is taken as the first energy at which ε₁ rises through zero with an ε₂ under 2, or under 5 if that zero is sharp. The strongest peak of energy loss can lie far higher. Over 8 eV ε₁ often grazes zero, so the plasmon can be many eV wide, and another zero could have counted. Its energy hasn't been tested against measurement."], "structure": {"cell": {"a": 10.788, "b": 4.436, "c": 14.677, "beta": 111.37}, "sites": [["Ca", "4i", 0.0265, 0, 0.3849], ["Ca", "4i", 0.1032, 0, 0.9236], ["Ca", "4i", 0.2546, 0, 0.2318], ["Rh", "4i", 0.2592, 0, 0.5885], ["Ga", "4i", 0.3514, 0, 0.4546], ["Ga", "4i", 0.396, 0, 0.9212], ["Ga", "4i", 0.4349, 0, 0.7572]], "relaxed_in": "r²SCAN", "starting_structure": "a calculated one from the Alexandria database"}, "values": {"unscreened_plasma_energy_of_free_electrons_eV": 2.83, "least_unscreened_plasma_energy_over_polarisations_eV": 1.87, "polarisation_of_plasmon_and_onset": "in the direction in which the crystal conducts best", "lowest_plasmon_eV": 12.5, "interband_onset_eV": null, "reflectance_percent": {"450 nm": 51, "550 nm": 55, "633 nm": 56, "650 nm": 56}, "permittivity_at_633_nm": {"ε1": -4.7, "ε2": 15}, "interband_ε2": {"0.5 eV": 55, "0.75 eV": 33, "1 eV": 24, "1.25 eV": 24, "1.5 eV": 23, "2 eV": 14, "3 eV": 6.5, "5 eV": 5.1}, "plasmonic_quality_−ε1/ε2_at_633_nm": 0.32, "colour_CIELAB": {"L*": 79, "a*": -1, "b*": 3, "C*": 3}, "sunlight_absorbed_by_an_opaque_piece_percent": 42, "daylight_through_a_10_nm_film_percent": 32, "width_of_hyperbolic_range_eV": 0.0, "absorption_of_a_small_sphere_in_water_um2_per_um3": {"400 to 700 nm": 27, "700 to 1350 nm": 6.3}, "mean_interband_ε2_from_800_to_2500_nm": 29}, "ground_state": {"method": "r²SCAN", "program": "dft", "energy_above_hull_meV_per_atom": 24, "magnetic_order": "none"}, "notes_on_the_results": {"notes": ["The free electrons' plasma energy is 2.83 eV (3.7 along b, 2.6 nearly perpendicular to the ab plane and 1.9 at 5° from a). The plasmon is given for light polarised in the direction in which the crystal conducts best. That polarisation's ε₁ first rises through zero at 4.13 eV, but with an ε₂ of 4.0 that is too damped to count as a plasmon. With such a loss a zero counts only if its width is under a fifth of its energy, and this one's width is 2.15 eV. The lowest zero that is sharp, or has little loss, is the plasmon at 12.50 eV.", "For light polarised in the direction in which the crystal conducts best, the ε₂ of the transitions between bands is already over 1 at 0.3 eV, the lowest energy that is looked at, so no onset is given. A clear window, in which it stays under 1 just above the plasmon, is looked for only where the plasmon lies under 5 eV.", "At 633 nm, depending on the polarisation, the reflectance runs from 52 to 62%, a contrast of 10 points.", "The absorption of a small sphere of it in water has no strong, clear peak between 0.5 and 5 eV, but rises to 73 μm² per μm³ by 5 eV. The sphere's plasmon needs ε₁ near −3.5 and a small ε₂.", "From 3.53 eV to 5.91 eV, ε₁ is negative for one polarisation and positive for another, and that is the widest of several such stretches. But to count as hyperbolic it has to be larger in size than ε₂ in both, and no such range is 0.05 eV wide. Within that stretch it comes nearest at 4.64 eV, where ε is −1.2 + 5.4i at 49° from a and 1.2 + 4.5i along b."]}, "run_times": {"this_property": ["r²SCAN single point with independent-particle optics (14 atoms, 225 k-points, 220 bands, k·p interpolation between the k-points): 99 s on 16 vCPUs (AMD EPYC)."]}}